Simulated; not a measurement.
{"title": "SiH₄(g) → SiH₃* + H*, at two top atoms that face each other across a trough (bare Ga and bare N) on GaN(10-10)", "sort": "dissociative adsorption", "process": "epitaxy on GaN from the vapour, or its doping, pretreatment or contamination", "equation": "SiH₄(g) → SiH₃* + H*", "surface": "GaN(10-10): the unreconstructed m-plane. It is clean. The site is two top atoms that face each other across a trough (Ga and N), which are bare. In the equation, * marks a group on the surface.", "molecules": ["silane"], "series": [{"series": "dissociative adsorption, as the site changes (reaction: SiH₄(g) → SiH₃* + H*; crystal: GaN; face: (10-10); cover of the other sites: none)", "what_changes": "the site", "here": "at two top atoms that face each other across a trough (bare Ga and bare N)"}, {"series": "dissociative adsorption, as the reaction changes (crystal: GaN; face: (10-10); cover of the other sites: none; at two top atoms that face each other across a trough (bare Ga and bare N))", "what_changes": "the reaction", "here": "SiH₄(g) → SiH₃* + H*"}, {"series": "dissociative adsorption, as the crystal changes (reaction: SiH₄(g) → SiH₃* + H*; face: (10-10); cover of the other sites: none; site: two top atoms that face each other across a trough)", "what_changes": "the crystal", "here": "GaN, at two top atoms that face each other across a trough (bare Ga and bare N)"}], "method": {"slab": "The slab has 6 atomic layers, and was built at the bulk's r²SCAN+rVV10 lattice constants. Its lowest two layers are held, as is the underside's ending of H. The top's reconstruction and cover were chosen, and weren't tested against others. For this record DFT relaxed all but the 48 held atoms of the slab's 112 (Ga₄₈N₄₈H₁₆), in a periodic cell of 12.71 by 10.35 Å at 90° (1.32 nm²) that is 25 Å high.", "dft": "Plane-wave PAW DFT in our DFT code, with a cutoff of 510 eV (around which the plane waves fade out), a 2×2 mesh of k-points shifted from Γ by 0.5 and 0.5 of a step, Gaussian smearing of 0.02 eV and a dipole correction. Each gas is one molecule in a box, at the same cutoff. Structures were converged on r²SCAN+rVV10's own forces, to 0.03 eV/Å unless a doubt says otherwise, by our optimiser, in which a learned potential only chooses the next point. Each energy is then a single point with a search for lower electronic states, magnetic ones included. The values in HSE06-D3(BJ), rev-vdW-DF2, RPBE and ωB97M-V are such single points on r²SCAN+rVV10's structures, and not those methods' own minima or saddles. RPBE has no dispersion term, so can put a state that dispersion binds, as it does a large adsorbed molecule, far too high.", "search": "Paths were searched with the potential PET-MAD (PET-MAD-S 1.6, learned from r²SCAN without spin), with D3(BJ) added. From 2 choices of reacting atoms it relaxed 100 poses with the bonds half made, tried to climb from 8 of them to saddles, and drove the bonds from 10 other starts, and found 11 paths, repeats included. The choices were of these sorts: SiH₃ goes to the Ga atom and H to the N atom; SiH₃ goes to the N atom and H to the Ga atom. One of the lowest paths was then tried in DFT. A lower path, or another reaction altogether, may exist. Any barrier between the gas and the path's start wasn't searched for in DFT.", "zero_point_terms": "They are harmonic, from the vibrations of 13 atoms at and around the reacting bonds, with all the others held. Each is for r²SCAN+rVV10's own states, and needn't suit a method whose value is between others.", "warnings": "The optimiser's points go through the program's interface for dynamics, which can warn of a trajectory's energy whenever the search jumps to an unrelated structure. A real change of electronic state at a given structure shows against its single point, and is then listed as a doubt."}, "known_errors": ["This sort of step missed our check against measurements. Against 3 measured activation energies of hydrides' and HCl's sticking on Si(001) and Ge(001), with zero-point terms added and the lowest of our mechanisms for each, r²SCAN+rVV10 was off by 0.33 eV on average (98% of their mean size), and too low in each. On the same structures the error was 0.26 eV (77%) in HSE06-D3(BJ), 0.21 eV (62%) in rev-vdW-DF2, 0.19 eV (57%) in RPBE. An apparent activation energy of sticking is only a rough measure of the saddle's energy from the gas.", "In 94 random steps of this kind, a second search with two to four times the tries found a path more than 0.1 eV lower, or one with no barrier, in 6, where barriers averaged 1.0 eV. Six slower ones hadn't ended, and neither search can find a mechanism that wasn't among its routes.", "On our structures, mostly of non-metals, VASP's single points repeated 133 of r²SCAN+rVV10's barriers to 0.008 eV on average (1% of their mean size), and 159 reaction energies to 0.012 eV (1%). A finer k-mesh moved such values by under 0.01 eV on average (under 1%), and by 0.17 eV at most.", "Energies are electronic ones, extrapolated to no smearing, with no zero-point, thermal or entropy terms and no spin–orbit coupling. They hold for this slab and coverage, and the slab's size wasn't varied for this case."], "reacting_bonds": {"site_and_mechanism": "SiH₃ goes to the N atom and H to the Ga atom", "bonds_to_form": ["Si113–N14", "H114–Ga2"], "bonds_to_break": ["Si113–H114"]}, "outcome": "No barrier was found along this path. DFT followed it downhill to the reacted state. It starts 0.20 eV below the reactants apart, with the gas's nearest atom 3.4 Å from one of the surface's. That took a rough scan of the bonds' lengths out of a shallow minimum, which rose by no more than 0.06 eV. The gas can also stay whole, as the adsorbed complex, and the barrier from that is unknown.", "values": [{"quantity": "barrier from the path's start to its end", "definition": "No saddle was found, in r²SCAN+rVV10. The other methods didn't test that.", "eV": {"r²SCAN+rVV10": 0.0}}, {"quantity": "adsorption energy", "definition": "The energy of the adsorbed complex less that of the reactants apart. It's negative where the gas binds, before it reacts. Only places near the reacting sites were searched.", "eV": {"r²SCAN+rVV10": -0.49, "HSE06-D3(BJ)": -0.57, "rev-vdW-DF2": -0.41, "RPBE": 0.05, "ωB97M-V": -0.49}, "agreement": "The slab's 4 methods with dispersion agree on the sign, and span 0.16 eV, or 33% of r²SCAN+rVV10's value. RPBE, without dispersion, has the opposite sign to r²SCAN+rVV10.", "zero_point_term_to_add_eV": {"r²SCAN+rVV10": 0.05}}, {"quantity": "reaction energy", "definition": "The energy of the path's end less that of the reactants apart. It's negative where the step releases energy. The product is the minimum in which this path ends, and may not be the lowest.", "eV": {"r²SCAN+rVV10": -1.86, "HSE06-D3(BJ)": -2.0, "rev-vdW-DF2": -1.61, "RPBE": -0.96, "ωB97M-V": -1.93}, "agreement": "The slab's 4 methods with dispersion agree on the sign, and span 0.39 eV, or 21% of r²SCAN+rVV10's value. RPBE, without dispersion, has the same sign as r²SCAN+rVV10.", "zero_point_term_to_add_eV": {"r²SCAN+rVV10": 0.05}}], "states": {"about": "All of these are r²SCAN+rVV10's, unless a key names another method. An atom's number is its place in the cell, and a bonded neighbour is any atom within about 1.3 times the sum of the covalent radii, which at a saddle can be a mere contact. Energies count from the surface before the step, with any arriving gas far away. Stiff vibrations are the harmonic ones above 1300 cm⁻¹, of the atoms around the reacting bonds alone. A slab's gap and edges are those of the whole thin slab at its k-points, surface states and underside included, so they aren't the material's own. Those points omit Γ, so they can overstate even the slab's gap, and serve only to compare states. Where a molecule has no bound empty level, its LUMO is a state of its box. The dipole is the whole cell's, and is positive where its positive end is on top.", "in_order": [{"state": "the surface before the step", "is": "a minimum", "bonded_neighbours_Å": {"Ga2": "N6 1.81, N22 1.90, N23 1.90", "N14": "Ga10 1.81, Ga18 1.88, Ga19 1.88"}, "bader_charges_e": {"Ga2": 1.55, "N14": -1.59}, "gap_eV": {"r²SCAN+rVV10": 2.66, "HSE06-D3(BJ)": 3.49}, "band_edges_from_the_vacuum_eV": {"r²SCAN+rVV10": {"highest_filled": -5.93, "lowest_empty": -3.26}, "HSE06-D3(BJ)": {"highest_filled": -6.32, "lowest_empty": -2.84}}, "dipole_e_Å": 0.14}, {"state": "the arriving gas", "is": "a molecule of SiH₄", "lengths_Å": {"Si113–H114": 1.48}, "stiff_vibrations_per_cm": [2237, 2242, 2243, 2244], "bonded_neighbours_Å": {"Si113": "H116 1.48, H115 1.48, H114 1.48, H117 1.48", "H114": "Si113 1.48"}, "bader_charges_e": {"Si113": 2.77, "H114": -0.69}, "homo_lumo_gap_eV": {"r²SCAN+rVV10": 8.81, "HSE06-D3(BJ)": 9.0}}, {"state": "the adsorbed complex", "is": "a minimum off the path, the lowest that was found with the gas whole, which may lie at another site", "energy_eV": -0.49, "lengths_Å": {"Si113–H114": 1.52, "H114–Ga2": 1.96, "Si113–Ga2": 3.32}, "stiff_vibrations_per_cm": [2060, 2217, 2254, 2289], "bonded_neighbours_Å": {"Ga2": "N6 1.82, N22 1.92, N23 1.92, H114 1.96", "Si113": "H116 1.47, H117 1.48, H115 1.48, H114 1.52", "H114": "Si113 1.52, Ga2 1.96"}, "bader_charges_e": {"Ga2": 1.58, "Si113": 2.76, "H114": -0.69, "sum over the atoms from the gas": 0.03}, "gap_eV": {"r²SCAN+rVV10": 2.63, "HSE06-D3(BJ)": 3.46}, "dipole_e_Å": 0.34}, {"state": "the path's start", "is": "no minimum, but the point from which DFT's free relaxation began, as the potential's search placed it", "energy_eV": -0.2, "lengths_Å": {"Si113–N14": 3.79, "H114–Ga2": 3.36, "Si113–H114": 1.49}}, {"state": "the path's end", "is": "a minimum", "energy_eV": -1.86, "lengths_Å": {"Si113–N14": 1.74, "H114–Ga2": 1.59, "Si113–H114": 2.58}, "stiff_vibrations_per_cm": [1708, 1785, 2268, 2288], "bonded_neighbours_Å": {"Ga2": "H114 1.59, N6 1.87, N22 2.01, N23 2.02", "N14": "Si113 1.74, Ga10 1.94, Ga18 1.97, Ga19 1.97", "Si113": "H117 1.47, H115 1.47, H116 1.59, N14 1.74", "H114": "Ga2 1.59"}, "bader_charges_e": {"Ga2": 1.53, "N14": -1.95, "Si113": 2.87, "H114": -0.44, "sum over the atoms from the gas": 0.4}, "gap_eV": {"r²SCAN+rVV10": 2.25, "HSE06-D3(BJ)": 3.1}, "dipole_e_Å": 0.25}]}, "structures": {"about": "Positions in Å of the reacting groups and the atoms that hold them, with the vacuum along +z. The slab is periodic in its plane, so two bonded atoms may be printed a cell apart. The minima and saddles are r²SCAN+rVV10's.", "the path's start": "Ga2 4.76 2.72 13.65; N6 4.77 4.51 13.90; Ga10 4.77 -2.45 13.64; N14 4.76 -0.66 13.91; Ga18 3.18 -0.04 13.09; Ga19 6.35 -0.04 13.09; N22 3.18 1.90 13.00; N23 6.35 1.90 13.00; Si113 4.75 0.18 17.60; H114 4.82 1.38 16.74; H115 3.50 -0.57 17.32; H116 5.93 -0.68 17.37; H117 4.75 0.61 19.02", "the path's end": "Ga2 4.77 2.63 14.03; N6 4.77 4.50 13.89; Ga10 4.76 -2.60 13.70; N14 4.77 -0.66 13.87; Ga18 3.12 0.01 13.01; Ga19 6.41 0.01 13.01; N22 3.19 1.92 12.99; N23 6.34 1.93 12.99; Si113 4.77 -0.76 15.60; H114 4.76 1.81 15.40; H115 3.52 -0.38 16.30; H116 4.77 -2.34 15.70; H117 6.01 -0.37 16.30"}, "run_times": ["relaxations with the learned potential PET-MAD and D3(BJ) (112 atoms): 22 s on 8 vCPUs (Intel Xeon).", "search for the step's paths with the learned potential PET-MAD and D3(BJ) (117 atoms): 2,584 s on 16 vCPUs (AMD EPYC).", "r²SCAN+rVV10 relaxation in our DFT code, with the learned potential PET-MAD choosing the steps, 3 runs (112 to 117 atoms): 55 to 73 s each on 16 vCPUs (AMD EPYC).", "r²SCAN+rVV10 single point in our DFT code, with a search for lower electronic states, 5 runs (112 to 117 atoms): 89 to 350 s each on 16 vCPUs (AMD EPYC, Intel Xeon).", "r²SCAN+rVV10 relaxation of a molecule in our DFT code, with the learned potential PET-MAD choosing the steps (5 atoms): 19 s on 8 vCPUs (AMD EPYC).", "r²SCAN+rVV10 single point of a molecule in our DFT code, with a search for lower electronic states (5 atoms): 20 s on 8 vCPUs (AMD EPYC).", "r²SCAN+rVV10 search for saddles and their ends in our DFT code, with the learned potential PET-MAD choosing the steps (117 atoms): 602 s on 16 vCPUs (Intel Xeon).", "rev-vdW-DF2 single point of a molecule in our DFT code, with a search for lower electronic states (5 atoms): 10 s on 8 vCPUs (AMD EPYC).", "RPBE single point of a molecule in our DFT code, with a search for lower electronic states (5 atoms): 6 s on 8 vCPUs (AMD EPYC).", "HSE06-D3(BJ) single point of a molecule in our DFT code, with a search for lower electronic states (5 atoms): 15 s on 8 vCPUs (AMD EPYC).", "ωB97M-V single point of a molecule in our DFT code, with a search for lower electronic states (5 atoms): 37 s on 8 vCPUs (AMD EPYC).", "rev-vdW-DF2 single point in our DFT code, with a search for lower electronic states (112 atoms): 70 s on 16 vCPUs (AMD EPYC).", "RPBE single point in our DFT code, with a search for lower electronic states (112 atoms): 53 s on 16 vCPUs (AMD EPYC).", "HSE06-D3(BJ) single point in our DFT code, with a search for lower electronic states (112 atoms): 26 s on one H200.", "ωB97M-V single point in our DFT code, with a search for lower electronic states (112 atoms): 59 s on one H200.", "rev-vdW-DF2 single points on 2 structures in our DFT code, with a search for lower electronic states (117 atoms): 164 s on 16 vCPUs (AMD EPYC).", "RPBE single points on 2 structures in our DFT code, with a search for lower electronic states (117 atoms): 145 s on 16 vCPUs (AMD EPYC).", "HSE06-D3(BJ) single points on 2 structures in our DFT code, with a search for lower electronic states (117 atoms): 3,740 s on 16 vCPUs (Intel Xeon).", "ωB97M-V single points on 2 structures in our DFT code, with a search for lower electronic states (117 atoms): 5,840 s on 16 vCPUs (Intel Xeon).", "r²SCAN+rVV10 force constants by finite differences in our DFT code, 3 runs (112 to 117 atoms): 834 to 1,673 s each on 16 vCPUs (AMD EPYC, Intel Xeon).", "r²SCAN+rVV10 force constants by finite differences in our DFT code (5 atoms): 48 s on 8 vCPUs (AMD EPYC)."]}